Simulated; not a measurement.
{"material": "amorphous La₄₆Si₃₅Ti₁₉ oxide", "nominal_atomic_percent": {"La": 16.61, "O": 63.9, "Si": 12.64, "Ti": 6.86}, "how_its_cells_were_made": "The learned potential PET-MAD-S 1.6 cooled 6 melts of about 99 atoms (starting temperature 3700 to 4000 K) at 80 to 88 K/ps, with its pressure corrected to DFT's, to 45% of their starting temperature, and then to 300 K in a few ps. VASP, in r²SCAN+rVV10 without spin, then relaxed each glass's atoms and volume at 0 K. Springs kept the hot anions from pairing. So fast a quench leaves more disorder than a real glass has, and the composition may really crystallise or unmix.", "cell": "Number 5 of 6. One cell's values scatter about the glass's.", "atoms_in_the_cell": {"La": 16, "O": 64, "Si": 13, "Ti": 7}, "structure": {"method": "A learned potential's quench, last relaxed in r²SCAN+rVV10 by our DFT code.", "cubic_cell_side_angstrom": 11.153, "positions_angstrom": {"La": [[8.56, 4.28, 6.6], [2.27, 6.84, 0.4], [5.9, 1.39, 5.98], [11.09, 1.15, 2.43], [5.22, 9.17, 2.14], [10.71, 9.6, 10.6], [4.99, 5.28, 7.71], [2.65, 7.2, 5.06], [4.78, 3.91, 2.99], [8.72, 8.77, 5.95], [0.32, 4.31, 4.23], [6.76, 10.21, 9.42], [10.37, 4.47, 10.03], [7.45, 6.41, 0.39], [0.08, 1.4, 6.83], [2.88, 10.11, 8.37]], "O": [[4.5, 7.58, 6.65], [4.66, 6.25, 3.99], [8.6, 1.89, 6.09], [1.79, 10.84, 6.3], [4.4, 10.59, 6.44], [0.85, 0.2, 9.05], [2.64, 3.85, 4.27], [9.48, 10.58, 1.21], [3.58, 6.47, 9.61], [9.6, 2.6, 8.58], [0.49, 3.45, 2.12], [7.58, 8.56, 1.38], [1.14, 4.82, 0.05], [8.93, 1.09, 3.58], [7.29, 1.71, 9.98], [5.45, 10.78, 0.23], [2.82, 8.68, 1.85], [1.6, 10.56, 3.49], [1.23, 10.73, 0.88], [0.21, 2.06, 4.57], [4.71, 8.9, 9.37], [1.68, 8.06, 7.05], [6.53, 5.68, 5.9], [0.81, 5.9, 8.59], [0.55, 7.16, 3.81], [9.48, 8.88, 3.22], [10.43, 8.03, 8.19], [6.77, 9.2, 7.2], [9.99, 10.8, 5.66], [9.17, 11.04, 9.31], [6.66, 3.23, 7.64], [8.21, 4.16, 10.88], [8.26, 8.4, 9.54], [8.83, 5.91, 8.26], [11.09, 4.13, 6.66], [6.15, 6.55, 9.45], [6.17, 4.65, 1.25], [2.23, 2.68, 6.73], [9.08, 6.62, 5.13], [9.04, 4.27, 4.16], [3.6, 11.1, 2.02], [7.15, 6.01, 3.36], [7.26, 10.73, 2.56], [9.58, 6.34, 2.5], [10.76, 1.79, 10.98], [3.17, 0.74, 10.05], [1.42, 8.33, 9.64], [7.84, 2.01, 1.39], [5.45, 3.4, 9.89], [6.37, 1.94, 3.66], [9.84, 6.73, 10.5], [3.55, 1.42, 4.77], [1.27, 3.04, 9.06], [3.9, 9.22, 4.45], [2.26, 2.34, 0.65], [5.12, 2.27, 1.16], [5.01, 7.5, 0.46], [0.1, 8.07, 1.32], [6.47, 8.14, 4.67], [5.53, 0.99, 8.35], [7.45, 10.82, 5.24], [2.92, 4.77, 1.78], [2.7, 5.31, 6.73], [4.66, 3.44, 5.82]], "Si": [[4.86, 7.39, 9.97], [8.71, 5.8, 3.8], [7.49, 1.23, 2.74], [6.19, 2.35, 8.92], [8.49, 9.68, 2.09], [10.6, 7.66, 2.72], [8.78, 0.59, 5.16], [0.89, 7.51, 8.32], [3.18, 2.9, 5.45], [6.14, 6.53, 4.58], [1.76, 3.81, 1.16], [9.24, 7.23, 9.07], [2.22, 10.17, 2.02]], "Ti": [[1.43, 1.56, 10.15], [6.71, 3.22, 0.32], [4.19, 0.88, 0.5], [5.36, 9.0, 6.06], [2.93, 10.82, 4.97], [1.47, 4.35, 7.6], [9.2, 1.53, 9.93]]}}, "density": {"method": "The volume that VASP's r²SCAN+rVV10 gave after the learned potential's quench.", "known_error": "It was 4% from the measured density (root mean square) in 45 oxide glasses and dense films.", "g_per_cm3": 4.72}, "thermal_conductivity": {"method": "Calculated by the harmonic theory of Allen and Feldman, in r²SCAN+rVV10 without spin, by our plane-wave PAW DFT code. That relaxed the cell's atoms again at its volume, to 0.003 eV/Å, and found its force constants by perturbation theory, at 500 eV and Γ. They were interpolated to 4×4×4 wavevectors, with the long-ranged forces of the Born charges. A mode's diffusivity sums its couplings to the others by the heat flux, and we gave that sum's delta function a Gaussian's standard deviation of 1.1 meV, which is four spacings of the lower half of the modes. The modes have Bose–Einstein statistics, and the structure is frozen at every temperature. Anharmonicity, the long free paths of sound waves, any electrons' heat and a film's interfaces are left out.", "known_error": "It usually reads low, and it failed its check on films. For about 55 bulk oxide glasses at room temperature, it gave a median 0.8 of the measured value, and 0.65 to 1.1 for eight in ten. About a quarter of those were measured as diffusivities, which we multiplied by our own heat capacities. For 19 oxide and nitride films the median was 0.8 too, but that range was 0.5 to 1.6, and it predicted the changes between one laboratory's films no better than assuming none. In–Zn and In–Ga–Zn oxides read 0.45 to 0.75, and no oxide of Hf or Zr could be checked. Other temperatures are nearly unchecked, and the cold values can be much lower still, as Si₃N₄'s was at 100 K.", "cautions": ["Some of these results are doubtful; see the notes after them."], "at_300_k_w_per_m_k": 0.662, "along_x_y_and_z_at_300_k_w_per_m_k": [0.669, 0.67, 0.647], "by_temperature_w_per_m_k": {"100 K": 0.369, "150 K": 0.485, "200 K": 0.565, "250 K": 0.621, "300 K": 0.662, "400 K": 0.716, "500 K": 0.748, "600 K": 0.768}, "notes_on_the_results": {"cautions": ["In this cell, some interpolated modes away from Γ are imaginary, and are left out."]}}, "dielectric_response": {"method": "Perturbation theory in r²SCAN+rVV10 by our DFT code, on a shifted 2×2×2 mesh, with the ions' part from the harmonic modes at Γ. One soft mode can dominate that part in a cell.", "known_error": "These weren't themselves checked against measurements. In 356 oxide cells both constants were a median 2% above those of a method in VASP, whose static constant erred by about 25% against measured oxides. That one was 1.6 to 1.8 times too high for five of nine films with much La or Zr, and only 0.4 to 0.6 of the four highest measured constants, those of Nb₂O₅, SrTa₂O₆, LaLuO₃ and a bismuth borate.", "electronic_dielectric_constant": 3.65, "static_dielectric_constant": 15.7, "mean_born_charges_e": {"La": 4.19, "O": -2.17, "Si": 3.22, "Ti": 4.25}}, "run_times": ["r²SCAN+rVV10 relaxation, perturbation theory with a field and Allen–Feldman sums in our DFT code (100 atoms): 697 s on 16 vCPUs (AMD EPYC)."]}